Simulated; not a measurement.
{"property": "migration barrier, by several methods", "host": "Si2N2O", "host_structure": "orthorhombic", "defect": "interstitial Cu", "charge": 1, "unpaired_electrons": 0, "definition": "The highest point of the lowest path that was found on which the guest can travel without end in at least one direction, counted from the defect's lowest form (a form is a relaxed local minimum), at a fixed charge and spin. As for diffusion in equilibrium, the path needn't pass through that form, though a guest that starts there has to get out of it first. The guest may take a host atom's site while that atom stays beside it (within 3.3 Å for the lowest form, unless the path has a lower one, and about 4.7 Å on the way, or 0.3 Å more in the larger cell). It leaves out the energy to form the defect, and any trapping at others. That path is r²SCAN's, for travel along [0 0 1]. A rough first look in r²SCAN tried the charges +2, +1 and 0. This one was taken as the lowest of those over part of the gap. It needn't be the stable one at a given Fermi level.", "in_every_method": "The structures are r²SCAN's, in fixed supercells on the host's r²SCAN lattice, and the other methods' values are at those. A method shares the doubts of those that it builds on. There is no zero-point, thermal or spin–orbit term, and the two functionals have no added dispersion term. The values are for supercells with no spin polarisation, and a state with opposite moments on two parts of the defect can be lower. A charged cell has a uniform background, and no correction, which would nearly cancel in a barrier.", "check_against_measurements": "The only measured barriers of interstitials in oxides were of H, Li and He in TiO₂, SnO₂ and In₂O₃. The methods agreed far better with each other than with those. The search can miss a lower form or path, which no later method would mend, and a measured barrier can include trapping or be along a harder direction.", "methods": [{"method": "r²SCAN", "program": "dft", "how": "Plane-wave PAW DFT, on the host's r²SCAN lattice, with the supercell fixed and all atoms free. Forms were relaxed from many starts and joined by climbing-image elastic bands, in r²SCAN at 420 eV, in 80 sites with one mean-value k-point. The search then went on from its low forms and hops in 240 sites with the Γ point. In all it took 84 relaxations and 29 bands in r²SCAN. r²SCAN's barrier is from single points on the deciding structures, at 520 eV with one mean-value k-point. Those runs were made earlier, and aren't among the times below.", "known_error": "It missed 5 measured barriers in oxides by 0.42 eV on average (at worst 1.16 too low).", "barrier_eV": 0.24}, {"method": "HSE06", "program": "dft", "how": "r²SCAN's value, plus the change from r²SCAN to HSE06 in self-consistent single points, in 80 sites at 520 eV with one mean-value k-point.", "known_error": "It missed 5 measured barriers in oxides by 0.44 eV on average (at worst 1.17 too low).", "barrier_eV": 0.25}, {"method": "RPA+ on r²SCAN's orbitals", "program": "dft", "how": "r²SCAN's value, plus the change from r²SCAN to exact exchange with random-phase correlation and a local short-range correction, evaluated once on r²SCAN's orbitals. That is for the whole cell of 80 sites at 500 eV, without the cores' correlation, at the one k-point (½, ½, 0).", "known_error": "It missed 5 measured barriers in oxides by 0.47 eV on average (at worst 1.16 too low). Another k-point moved its change by up to 0.24 eV in a test with a small gap, and by 0.03 or less in four others.", "barrier_eV": 0.3, "each_run_with_its_scf": ["8.4 minutes on 32 vCPUs, with 16 GiB", "8.8 minutes on 32 vCPUs, with 16 GiB"]}, {"method": "RPA+ on HSE06's orbitals", "program": "dft", "how": "HSE06's value, plus the change from HSE06 to exact exchange with random-phase correlation and a local short-range correction, evaluated once on HSE06's orbitals. That is for the whole cell of 80 sites at 500 eV, without the cores' correlation, at the one k-point (½, ½, 0).", "known_error": "It missed 5 measured barriers in oxides by 0.47 eV on average (at worst 1.16 too low). Other k-points moved its change by up to 0.05 eV in five hops in Si and Ge.", "barrier_eV": 0.31, "each_run_with_its_scf": ["10.8 minutes on 32 vCPUs, with 25 GiB", "9.7 minutes on 32 vCPUs, with 25 GiB"]}, {"method": "CCSD(T) embedded in RPA+", "program": "dft", "how": "The value in RPA+ on HSE06's orbitals, plus the change when coupled cluster with singles, doubles and perturbative triples replaces it for 58 electrons on and around 1 Cu, 3 O and 2 N, in the same cell and at the same k-point. It keeps about 8 to 11 virtual natural orbitals for each occupied one, with an MP2 correction for more. The rest of the crystal stays in RPA+.", "known_error": "It missed 5 measured barriers in oxides by 0.46 eV on average (at worst 1.13 too low). A larger region or more virtual orbitals moved it by up to 0.03 eV in five simple closed-shell hops.", "barrier_eV": 0.33, "each_run_with_its_scf_and_rpa": ["29.6 minutes on 32 vCPUs, with 35 GiB", "36.5 minutes on 32 vCPUs, with 35 GiB"]}], "warnings_in_those_runs": {"correlation_precision": "With these settings, the correlated method runs partly below double precision."}, "structures": {"about": "r²SCAN's places in the smaller cell, in Å, of the atoms near the change, at the minimum and then at the saddle, where like atoms are paired by nearness. The saddle needn't lie beside the minimum, so the arrows needn't show a single hop, and an atom's periodic image may be nearer to the guest than the place that is shown. A star marks CCSD(T)'s region.", "unit_cell_ang": [[8.884, 0.0, 0.0], [0.0, 5.501, 0.0], [0.0, 0.0, 4.856]], "supercell_ang": [[8.884, -5.501, 0.0], [8.884, 5.501, 0.0], [0.0, -5.501, 9.712]], "atoms": ["Cu* 0.00 0.00 0.00 → 0.00 0.57 -0.84", "O* 0.00 2.32 -0.09 → 0.00 2.41 -0.11", "O* 0.00 -0.69 -2.61 → 0.00 -0.68 -2.47", "N* 1.83 -1.12 -0.60 → 1.93 -1.16 -0.62", "N* -1.83 -1.12 -0.60 → -1.93 -1.16 -0.62", "O* 0.00 -0.67 2.23 → 0.00 -0.69 2.28", "N 2.53 1.58 -0.63 → 2.49 1.57 -0.63", "N -2.53 1.58 -0.63 → -2.49 1.57 -0.63", "Si -1.57 -1.03 -2.34 → -1.62 -1.05 -2.32", "Si 1.57 -1.03 -2.34 → 1.62 -1.05 -2.32", "Si 2.90 0.07 0.13 → 2.90 0.06 0.14", "Si -2.90 0.07 0.13 → -2.90 0.06 0.14", "Si 1.58 2.80 0.13 → 1.61 2.83 0.14", "Si -1.58 2.80 0.13 → -1.61 2.83 0.14", "O 0.00 -3.07 -0.13 → 0.00 -3.00 -0.13", "N -2.51 0.21 1.80 → -2.51 0.21 1.80", "N 2.51 0.21 1.80 → 2.51 0.21 1.80", "Si -1.56 -2.71 0.13 → -1.57 -2.69 0.13", "Si 1.56 -2.71 0.13 → 1.57 -2.69 0.13", "Si -1.58 -1.03 2.56 → -1.57 -1.03 2.55", "Si 1.58 -1.03 2.56 → 1.57 -1.03 2.55"]}, "run_times": ["r²SCAN single point, in the DFT code, 2 runs (81 atoms): 8 s each on 16 vCPUs (AMD EPYC).", "HSE06 single point, in the DFT code, 2 runs (81 atoms): 30 to 37 s each on 16 vCPUs (AMD EPYC).", "RPA+ single point on r²SCAN's orbitals, in the DFT code, 2 runs (81 atoms): 505 to 531 s each on 32 vCPUs (AMD EPYC).", "RPA+ single point on HSE06's orbitals, in the DFT code, 2 runs (81 atoms): 584 to 652 s each on 32 vCPUs (AMD EPYC).", "CCSD(T) within RPA+ single point on HSE06's orbitals, in the DFT code, 2 runs (81 atoms): 1,775 to 2,192 s each on 32 vCPUs (AMD EPYC)."]}